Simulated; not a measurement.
{"formula": "YFe4Si", "space_group": "Cmmm", "property": "magnetic ground state among collinear orders", "method": {"name": "r²SCAN", "program": "dft", "known_error": "On metals of V to Ni other than oxides and halides in our tests, it told rightly whether a magnet has a net moment or is an antiferromagnet in 82 of 96, made strong magnets' net moments 14% too large on average, and gave moments to 13 of 22 that have no magnetic order. Its competing phases and elements may have used any of our builds. Put on one zero, their energies agreed within 0.13 meV per atom in nine of ten, but about one magnetic run in fifty ended in another state."}, "notes": ["The moments are spins alone, and a site's is that within a sphere whose radius is about 0.4 of its atom's shortest bond.", "A label such as Fe1 counts that element's sites, in the structure's order.", "r²SCAN puts the magnetic metals Cr, Fe and Co too low in energy beside many of their compounds, so one that has been made can seem unstable, most of all where that element is among its competing phases.", "Plain r²SCAN's moments in the antiferromagnetic metals that we tested were about right where the measured ones are large, but 1 to 2 μB too high where those are about 2 μB or less. Plain r²SCAN also gives moments, small or large, to many metals that have no magnetic order."], "caution": "Some of these results are doubtful; see the notes after them.", "values": {"magnetic_order": "antiferromagnetic", "kind_of_order_is_decided_in_this_method": true, "net_moment_μB_per_formula_unit": 0.0, "site_moments_μB": {"Fe1": [2.59, -2.59], "Fe2": [2.57, -2.57]}, "list_of_orders": [{"order": "the ground state's order (spins opposed in none of the Fe1–Fe2 pairs at 2.43 Å and all of the Fe2–Fe2 pairs at 2.95 Å)", "energy_meV_per_magnetic_atom": -2.3}, {"order": "parallel spins", "energy_meV_per_magnetic_atom": 0}, {"order": "spins opposed in 1/4 of the Fe1–Fe2 pairs at 2.43 Å and all of the Fe2–Fe2 pairs at 2.95 Å", "energy_meV_per_magnetic_atom": 136}, {"order": "spins opposed in all of the Fe1–Fe2 pairs at 2.43 Å and none of the Fe2–Fe2 pairs at 2.95 Å", "energy_meV_per_magnetic_atom": 399}]}, "structure": {"cell": {"a": 5.047, "b": 8.717, "c": 3.978}, "sites": [["Y", "2a", 0, 0, 0], ["Fe", "4f", 0.25, 0.25, 0.5], ["Fe", "4i", 0, 0.3308, 0], ["Si", "2c", 0.5, 0, 0.5]], "relaxed_in": "r²SCAN", "starting_structure": "a guess, made by putting other elements into another crystal's structure, and relaxing or resizing it with learned potentials"}, "ground_state": {"method": "r²SCAN", "program": "dft", "energy_above_hull_meV_per_atom": 57}, "notes_on_the_results": {"notes": ["By their coarse meshes of k-points, the list's energies can be several meV off.", "Spins are parallel out to 2.89 Å, and opposed in all of the Fe2–Fe2 pairs at 2.95 Å and in none of the Fe1–Fe1 pairs at 3.98 Å.", "This is the lowest state found from 24 collinear starts. The list's distances and energies, per Fe, are from rougher runs with fewer k-points, on the structure relaxed from parallel spins. With the two compared states relaxed and with the full k-points, this state lies 6.4 meV per Fe below parallel spins. The list leaves out further states, from +138 up."]}}